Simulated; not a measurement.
{"material": "amorphous Al₇₈Zr₂₂ oxide", "family": "silicate glasses and oxynitrides", "design": {"base": "Al", "second": "Zr", "second_percent": 22, "third": null, "third_percent": 0, "fourth": null, "fourth_percent": 0, "nitrogen": 0}, "nominal_atomic_percent": {"Al": 29.89, "O": 61.69, "Zr": 8.43}, "method": "The learned potential PET-MAD-S 1.6 cooled 6 melts of about 100 atoms (starting temperature 3500 to 4100 K) at 76 to 90 K/ps, with its pressure corrected to DFT's, to 45% of their starting temperature, and then to 300 K in a few ps. r²SCAN+rVV10 then relaxed each glass's atoms and volume at 0 K. Springs kept the hot anions from pairing. So fast a quench leaves more disorder than a real glass has, and the composition may really crystallise or unmix. VASP then calculated the cells in r²SCAN+rVV10 at one k-point, without spin. A cell counts as relaxed if no force is over 0.15 eV/Å. A learned potential proposes how the ions follow a strain or a field, and directions in which it slides are pinned. That can leave one cell's modulus a fifth too high. The moduli are Voigt's averages, an upper bound. Neighbours are counted within 1.32 times the cation's usual distance to its three nearest anions, and their means are over the cations. The mean bond length averages each kind of bond's median. The formation energy is from the elements' crystals and molecules, whose runs had their own cutoff and k-meshes, with no correction. The electrons' responses are plain r²SCAN's. The spectrum is of independent electrons on a finer mesh, with the empty bands raised by HSE06's shift. Tauc's line is fitted where α is 30,000 to 200,000 per cm, and no gap is given where it ends well below the cells' lowest transitions. The index is at 633 nm, from ε∞ in a finite field, with that spectrum's dispersion.", "check_against_measurements": {"summary": "Against measurements on dense films and bulk glasses of oxides and oxynitrides, this method's mean error, and its root-mean-square error in a change, were: density 1% low and 5% (45 cases); Young's modulus 18% low and 21% (29 cases); index 1% high and 3% (34 cases); dielectric constant κ 3% low and 37% (76 cases); Tauc gap 13% low and 23% (31 cases, and 1 with no value). Over amorphous materials of all sorts, they were 1% high and 2% for 50 bond lengths, and 1% high and 13% for 53 coordination numbers. No formation energy or thermal conductivity was compared.", "properties": {"density": {"bar": "met", "least_change_taken_as_resolved": "12%"}, "Young's modulus": {"bar": "missed, with an error in a change of 21% (23% among films), against a bar of 11% and 64% for predicting no change", "least_change_taken_as_resolved": "26%"}, "refractive index": {"bar": "missed, with an error in a change of 4.1% among films, against a bar of 3.5% and 19% for predicting no change", "least_change_taken_as_resolved": "7%"}, "dielectric constant κ": {"bar": "missed, with an error in a change of 37% (45% among films), against a bar of 15% and 90% for predicting no change", "least_change_taken_as_resolved": "45%"}, "Tauc gap": {"bar": "missed, with an error in a change of 23%, against a bar of 9% and 39% for predicting no change", "least_change_taken_as_resolved": "26%"}, "mean bond length": {"bar": "missed, with an error in a change of 2.7% among films, against a bar of 2% and 22% for predicting no change", "least_change_taken_as_resolved": "4%"}, "mean coordination number": {"bar": "missed, with an error in a change of 13% (15% among films), against a bar of 10% and 69% for predicting no change", "least_change_taken_as_resolved": "17%"}}}, "density_g_per_cm3": {"mean": 3.825, "standard_error": 0.05, "cells": 6}, "youngs_modulus_gpa": {"mean": 149.744, "standard_error": 11.299, "cells": 6}, "refractive_index": {"mean": 1.821, "standard_error": 0.012, "cells": 4}, "static_dielectric_constant": {"mean": 12.597, "standard_error": 0.462, "cells": 4}, "tauc_gap_ev": {"mean": 5.56, "standard_error": 0.046, "cells": 4}, "mean_coordination": {"mean": 5.069, "standard_error": 0.076, "cells": 6}, "mean_bond_length_angstrom": {"mean": 1.901, "standard_error": 0.006, "cells": 6}, "formation_energy_ev_per_atom": {"mean": -3.321, "standard_error": 0.008, "cells": 6}, "reuss_lower_bound_on_youngs_modulus_gpa": 132.526, "neighbours": {"Al": {"O": {"number": 4.706, "median_distance_angstrom": 1.814}}, "O": {"Al": {"number": 2.277, "median_distance_angstrom": 1.814}, "Zr": {"number": 0.871, "median_distance_angstrom": 2.129}}, "Zr": {"O": {"number": 6.353, "median_distance_angstrom": 2.129}}}, "spectrum": {"note": "Near and below the gap it includes the defect states that so fast a quench leaves.", "photon_energy_ev": [4.6, 5.1, 5.6, 6.1, 6.6, 7.1, 7.6, 8.1, 8.6], "epsilon_2": [0.0, 0.0, 0.024, 0.24, 0.767, 1.405, 2.08, 2.282, 2.588]}, "notes_on_the_results": {"remarks": ["HSE06's highest filled and lowest empty levels at Γ, which may be a defect's, lie 5.71, 5.56, 5.25, 5.69 eV apart in the cells. It puts the six levels on each side of the gap 1.21 eV further apart, on average, than r²SCAN does.", "Tauc's line is fitted to the cells' mean r²SCAN spectrum of independent electrons, raised by that much, where α is 30,000 to 200,000 cm⁻¹. α first reaches 10,000 cm⁻¹ at 5.80 eV and 100,000 cm⁻¹ at 6.55 eV.", "The cells' own indices are 1.785, 1.841, 1.835, 1.821, and those cells' mean density is 3.861 g/cm³."]}, "run_times": ["melt and quench on the learned potential PET-MAD-S 1.6, 3 runs (99 atoms): 5,628 to 5,799 s each on 4 vCPUs (Intel Xeon).", "r²SCAN+rVV10 relaxation in VASP, 6 runs (99 to 102 atoms): 320 to 523 s each on 16 vCPUs (AMD EPYC).", "r²SCAN response to a field in VASP, 4 runs (99 to 102 atoms): 550 to 1,236 s each on 16 vCPUs (AMD EPYC, Intel Xeon).", "r²SCAN+rVV10 force constants in VASP, 4 runs (99 to 102 atoms): 390 to 1,020 s each on 16 vCPUs (AMD EPYC, Intel Xeon).", "r²SCAN+rVV10 elastic constants in VASP, 6 runs (99 to 102 atoms): 519 to 881 s each on 16 vCPUs (AMD EPYC, Intel Xeon).", "HSE06 levels in VASP, 4 runs (99 to 102 atoms): 122 to 187 s each on 16 vCPUs (AMD EPYC).", "r²SCAN optical spectrum in VASP, 4 runs (99 to 102 atoms): 349 to 625 s each on 16 vCPUs (AMD EPYC).", "melt and quench on the learned potential PET-MAD-S 1.6 (with VASP's single points, to correct its pressure), 3 runs (102 atoms): 7,954 to 7,985 s each on 4 vCPUs (AMD EPYC)."]}